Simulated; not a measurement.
{"title": "On fluorinated wurtzite ZnO(10-10), with 11.9 F per nm², one Zn atom takes 1 HCOO in exchange for the surface's halide", "sort": "ligand exchange", "process": "A model of a step in thermal atomic layer etching. Materials and reagents are varied systematically, so this pair needn't be a known or workable etch.", "surface": "fluorinated wurtzite ZnO(10-10), with 11.9 F per nm². The reacting atom is one of the top Zn atoms, chosen for its bonds to F. It starts with 4 F and 1 O as neighbours, of which no F is terminal.", "notation": "Each energy is that of its equation's right side less the left, so it's negative where energy is released. What isn't in square brackets is a gas.", "series": [{"series": "On fluorides and fluorinated surfaces, a metal atom takes 1 HCOO in exchange for the surface's halide", "what_changes": "the surface", "here": "fluorinated wurtzite ZnO(10-10), with 11.9 F per nm²"}, {"series": "On fluorinated wurtzite ZnO(10-10), with 11.9 F per nm², one Zn atom takes 1 of an anionic ligand in exchange for the surface's halide", "what_changes": "the ligand", "here": "HCOO"}, {"series": "On fluorinated wurtzite ZnO(10-10), with 11.9 F per nm², one Zn atom takes one HCOO after another", "what_changes": "their number", "here": 1}], "method": {"slab": "The slab was cut from the bulk crystal, with 4 bilayers, of which the lowest 2 are held. Some of the top layer's O were each exchanged for two F, at places that were sought with the learned potential PET-MAD and ranked in r²SCAN+rVV10. That layer is an oxyfluoride, with about a quarter of the F below the surface. Its back has the same ending, which is held too. For this record DFT relaxed all but the 72 held atoms of the slab's 144 (Zn₆₄O₄₈F₃₂), in a periodic cell of 12.23 by 12.23 Å at 116° (1.34 nm²) that is 32.5 Å high.", "dft": "Plane-wave PAW DFT in our DFT code, with a cutoff of 570 eV (around which the plane waves fade out), the Γ point alone, Gaussian smearing of 0.02 eV and a dipole correction. Each gas is one molecule in a box, at the same cutoff. Structures were converged on r²SCAN+rVV10's own forces, to 0.03 eV/Å unless a doubt says otherwise, by our optimiser, in which a learned potential only chooses the next point. Each energy is then a single point with a search for lower electronic states, magnetic ones included. The values in HSE06-D3(BJ), rev-vdW-DF2, RPBE and ωB97M-V are such single points on r²SCAN+rVV10's structures, and not those methods' own minima or saddles. RPBE has no dispersion term, so can put a state that dispersion binds, as it does a large adsorbed molecule, far too high.", "search": "Each changed surface was searched with the potential PET-MAD-S 1.6, learned from r²SCAN without spin, with D3(BJ) added, in 144 to 624 relaxations from random starts, short hot dynamics, ligands placed anew and hops of anions. Only forms in which every ligand is whole and bonded to the reacting atom, and no other metal atom has moved by over 1.6 Å, were counted. Those counts include a deeper search, from new starts and with more moves of anions, for the surface without its Zn atom and 2 F. The vacancy was also searched without the limit on moves, which gained 0.1 eV at most. More starts were then made from these states' forms and their relatives' (with other ligands, or more or fewer, on this slab or a like one), and most were first relaxed and ranked with a second learned potential. Such a start led DFT to the given form of [the surface with 1 HCOO on its Zn atom and 1 F fewer]. This record's counts and times leave out that ranking, and the starts that weren't kept. Molecules' shapes and spins were searched with the learned potential OrbMol-v2. DFT relaxed the lowest one or few of each, and its own lowest is given. A lower form may exist."}, "known_errors": ["This sort missed our check against the temperatures at which chlorosilanes and TiCl₄ begin to etch fluoride powders, which tests only an order. Over 17 cases, the energy of an atom's whole removal from one flat face in r²SCAN+rVV10 put 28 of 38 like pairs (74%) in the measured order, where the mark was 75% and chance gives 50%. Those cases rest on seven slabs, and no other ligand or sort of surface was tested.", "A search with twice the effort and another seed led DFT to a form of one of the changed surfaces over 0.1 eV lower in 11 of 46 repeated cases (by up to 1.33 eV). Those repeats were made without any deeper search. On halides, slabs with 1.5 to 2.1 times the atoms changed 12 cases' energies by 0.076 eV on average (2.1% of their mean size), and by at most 0.22. VASP, on the same structures and where it found the same total moments, changed 26 cases' energies by 0.035 eV on average (1.3% of their mean size), and by at most 0.18. A finer k-mesh changed 24 cases' energies by 0.007 eV on average (0.2% of their mean size), and by at most 0.08.", "With two or more ligands on the atom, one search alone can miss a far lower form. ", "Molecules and crystals passed our check of the changes between like cases, against measured or tabulated enthalpies, which include the vibrations that these energies lack. r²SCAN+rVV10's mean errors, with their shares of the enthalpies' mean size, were 0.17 eV (5%) for 19 sublimations of halides, 0.10 eV (9%) for 13 gaseous dimers and adducts, 0.31 eV (33%) for 9 gas reactions that each exchange two to four F for Cl (half of it from InF₃ alone) and 0.33 eV (35%) for 4 reactions that form gaseous acetylacetonates. In the first two groups its values mostly lie above the enthalpies. On r²SCAN+rVV10's structures the four shares were 4, 8, 50 and 52% in HSE06-D3(BJ); 11, 10, 39 and 46% in rev-vdW-DF2; 43, 42, 41 and 53% in RPBE; 4, 5, 35 and 24% in ωB97M-V.", "Energies are electronic ones, extrapolated to no smearing, with no zero-point, thermal or entropy terms and no spin–orbit coupling. They hold for this slab and coverage, and the slab's size wasn't varied for this case.", "These are differences between minima. No barrier was calculated, nor any decomposition of the ligands, and each gas is the one written molecule, though some would condense or form larger ones."], "values": [{"quantity": "energy to take up the last ligand from its acid", "definition": "[the starting surface] + HCOOH → [the surface with 1 HCOO on its Zn atom and 1 F fewer] + HF", "eV": {"r²SCAN+rVV10": -0.69, "HSE06-D3(BJ)": -0.6, "rev-vdW-DF2": -0.48, "RPBE": 0.01, "ωB97M-V": -0.7}, "agreement": "The 4 methods with dispersion agree on the sign, and span 0.22 eV, or 32% of r²SCAN+rVV10's value."}, {"quantity": "energy for the atom to leave with its ligands", "definition": "[the surface with 1 HCOO on its Zn atom and 1 F fewer] → [the surface without its Zn atom and 2 F] + ZnF(HCOO)", "eV": {"r²SCAN+rVV10": 3.28, "HSE06-D3(BJ)": 3.01, "rev-vdW-DF2": 2.6, "RPBE": 1.38, "ωB97M-V": 3.19}, "agreement": "The 4 methods with dispersion agree on the sign, and span 0.68 eV, or 21% of r²SCAN+rVV10's value. RPBE, without dispersion, has the same sign as r²SCAN+rVV10."}, {"quantity": "energy for the atom to leave as its plain halide", "definition": "[the starting surface] → [the surface without its Zn atom and 2 F] + ZnF₂", "eV": {"r²SCAN+rVV10": 2.76, "HSE06-D3(BJ)": 2.6, "rev-vdW-DF2": 2.21, "RPBE": 1.41, "ωB97M-V": 2.68}, "agreement": "The 4 methods with dispersion agree on the sign, and span 0.55 eV, or 20% of r²SCAN+rVV10's value. RPBE, without dispersion, has the same sign as r²SCAN+rVV10."}, {"quantity": "energy of the whole removal from this site", "definition": "[the starting surface] + HCOOH → [the surface without its Zn atom and 2 F] + ZnF(HCOO) + HF", "eV": {"r²SCAN+rVV10": 2.59, "HSE06-D3(BJ)": 2.41, "rev-vdW-DF2": 2.12, "RPBE": 1.39, "ωB97M-V": 2.5}, "agreement": "The 4 methods with dispersion agree on the sign, and span 0.47 eV, or 18% of r²SCAN+rVV10's value. RPBE, without dispersion, has the same sign as r²SCAN+rVV10."}], "notes": ["With 1 HCOO, 1 of the surface's own O has changed site. That state's energy includes this, on which the methods can differ much.", "With 1 HCOO, the Zn atom has moved 4.7 Å from its site, and is already partly removed.", "Around the vacancy, 1 of the surface's own O has changed site. That state's energy includes this, on which the methods can differ much."], "states": {"about": "All of these are r²SCAN+rVV10's, unless a key names another method. An atom's number is its place in the cell, and a bonded neighbour is any atom within about 1.3 times the sum of the covalent radii. A slab's gap and edges are those of the whole thin slab at its k-points, surface states and underside included, so they aren't the material's own. Where a molecule has no bound empty level, its LUMO is a state of its box. The dipole is the whole cell's, and is positive where its positive end is on top. Numbers differ from state to state. Positions are those of the reacting atom, its ligands and their bonded neighbours, or of the atoms around a vacancy, with the vacuum along +z.", "each": [{"state": "the starting surface", "formula": "Zn₆₄O₄₈F₃₂", "bonded_neighbours_Å": {"Zn131": "F139 1.92, F144 1.94, F122 2.08, F107 2.23, O117 2.01"}, "bonds_that_tie_it_to_the_surface_Å": {"Zn131": [1.92, 1.94, 2.01, 2.08, 2.23]}, "bader_charges_e": {"Zn131": 1.46}, "gap_eV": {"r²SCAN+rVV10": 1.79, "HSE06-D3(BJ)": 3.08}, "band_edges_from_the_vacuum_eV": {"r²SCAN+rVV10": {"highest_filled": -7.93, "lowest_empty": -6.14}, "HSE06-D3(BJ)": {"highest_filled": -8.88, "lowest_empty": -5.8}}, "dipole_e_Å": -0.04, "positions_Å": "F107 -1.09 4.79 15.83; O117 0.61 7.13 16.27; F122 1.87 4.48 16.88; Zn131 0.19 5.58 17.47; F139 -0.90 4.21 18.26; F144 0.99 6.71 18.82"}, {"state": "the surface with 1 HCOO on its Zn atom and 1 F fewer", "formula": "Zn₆₄CHO₅₀F₃₁", "other_starts_relaxed_by_dft_lie_higher_by_eV": [0.42, 0.47, 0.55, 0.55], "bonded_neighbours_Å": {"Zn131": "F138 1.90, F143 1.96, O146 1.93, O126 1.98"}, "bonds_that_tie_it_to_the_surface_Å": {"Zn131": [1.9, 1.96, 1.98]}, "ligands'_bonds_to_metal_atoms_Å": ["HCOO: O144–Zn129 2.16, O144–Zn134 2.14, O146–Zn131 1.93"], "rise_from_its_starting_place_Å": 1.37, "bader_charges_e": {"Zn131": 1.43, "O144": -1.27, "O146": -1.22, "sum over the ligands": -0.67}, "gap_eV": {"r²SCAN+rVV10": 1.69, "HSE06-D3(BJ)": 2.96}, "band_edges_from_the_vacuum_eV": {"r²SCAN+rVV10": {"highest_filled": -6.93, "lowest_empty": -5.24}, "HSE06-D3(BJ)": {"highest_filled": -7.81, "lowest_empty": -4.85}}, "dipole_e_Å": 0.64, "positions_Å": "O126 -0.75 10.07 17.03; Zn129 -4.19 8.35 17.39; Zn131 0.02 10.08 18.84; Zn134 -2.49 10.99 17.28; F138 1.63 11.05 18.53; F143 0.88 8.33 18.66; O144 -3.11 9.59 18.79; C145 -2.51 9.41 19.89; O146 -1.35 9.77 20.17; H147 -3.07 8.89 20.68"}, {"state": "HCOOH", "formula": "CH₂O₂", "bonded_neighbours_Å": {"H1": "O2 0.97"}, "bader_charges_e": {"H1": 0.59, "O4": -1.21}}, {"state": "HF", "formula": "HF", "bonded_neighbours_Å": {"H1": "F2 0.92"}, "bader_charges_e": {"H1": 0.72, "F2": -0.72}}, {"state": "the surface without its Zn atom and 2 F", "formula": "Zn₆₃O₄₈F₃₀", "other_starts_relaxed_by_dft_lie_higher_by_eV": [0.12, 0.54, 0.57], "bonded_neighbours_Å": {"F141": "Zn113 2.04, Zn101 2.05, Zn132 2.16", "F122": "Zn110 1.92, Zn115 1.98", "Zn113": "O126 1.84, O97 1.94, F124 1.99, F141 2.04", "Zn112": "O127 1.84, O95 1.94, F124 1.99, F106 2.04", "Zn101": "O99 1.93, O79 1.94, O76 1.96, F141 2.05", "Zn135": "O128 1.86, O120 1.96, F139 1.93, F106 2.23", "Zn91": "O78 1.94, O96 1.94, O76 1.95, F106 2.04", "O117": "Zn90 1.93, Zn109 1.94, Zn132 1.97, Zn130 2.05"}, "gap_eV": {"r²SCAN+rVV10": 1.8, "HSE06-D3(BJ)": 3.09}, "dipole_e_Å": 0.03, "positions_Å": "Zn91 -0.54 4.08 14.19; Zn101 1.22 6.85 14.25; Zn112 -2.98 5.39 16.13; Zn113 -1.09 8.41 16.19; O117 2.30 10.07 16.04; F122 2.46 4.15 17.10; Zn135 -1.55 2.36 17.23; F141 0.70 7.43 16.14"}, {"state": "ZnF(HCOO)", "formula": "ZnCHO₂F", "bonded_neighbours_Å": {"Zn1": "F2 1.74, O3 2.01, O5 2.01, C4 2.31"}, "bader_charges_e": {"Zn1": 1.34, "F2": -0.7, "O3": -1.21, "O5": -1.21}, "homo_lumo_gap_eV": {"r²SCAN+rVV10": 5.83, "HSE06-D3(BJ)": 7.09}, "positions_Å": "Zn1 8.24 9.16 8.47; F2 8.49 10.56 9.47; O3 7.13 8.29 7.04; C4 7.91 7.30 7.14; O5 8.86 7.32 7.97; H6 7.75 6.42 6.51"}, {"state": "ZnF₂", "formula": "ZnF₂", "bonded_neighbours_Å": {"Zn1": "F3 1.71, F2 1.71"}, "bader_charges_e": {"Zn1": 1.36, "F3": -0.68}}]}, "run_times": ["r²SCAN+rVV10 relaxation in our DFT code, with the learned potential PET-MAD choosing the steps, 13 runs (141 to 147 atoms): 41 to 231 s each on 16 vCPUs (AMD EPYC, AMD EPYC 9755, Intel Xeon 6975P-C).", "r²SCAN+rVV10 single point in our DFT code, with a search for lower electronic states, 13 runs (141 to 147 atoms): 67 to 277 s each on 16 vCPUs (AMD EPYC, AMD EPYC 9755, Intel Xeon, Intel Xeon 6975P-C).", "search for low forms with the learned potential PET-MAD and D3(BJ), 6 runs (141 to 147 atoms): 1,259 to 4,819 s each on 16 vCPUs (AMD EPYC, Intel Xeon).", "search for low forms with the learned potential PET-MAD and D3(BJ) (144 atoms): 1,918 s on 32 vCPUs (AMD EPYC).", "rev-vdW-DF2 single point in our DFT code, with a search for lower electronic states, 4 runs (141 to 147 atoms): 48 to 138 s each on 16 vCPUs (AMD EPYC, AMD EPYC 9755, Intel Xeon 6975P-C).", "RPBE single point in our DFT code, with a search for lower electronic states, 4 runs (141 to 147 atoms): 33 to 111 s each on 16 vCPUs (AMD EPYC, AMD EPYC 9755, AMD EPYC 9R45).", "HSE06-D3(BJ) single point in our DFT code, with a search for lower electronic states (144 atoms): 15 s on one H200.", "ωB97M-V single point in our DFT code, with a search for lower electronic states (144 atoms): 29 s on one H200.", "HSE06-D3(BJ) single point in our DFT code, with a search for lower electronic states (147 atoms): 20 s on one H100.", "ωB97M-V single point in our DFT code, with a search for lower electronic states (147 atoms): 41 s on one H100.", "search for a molecule's low forms with the learned potential OrbMol-v2, 4 runs (2 to 6 atoms): 10 to 16 s each on 8 vCPUs (AMD EPYC, Intel Xeon).", "r²SCAN+rVV10 relaxation of a molecule in our DFT code, with the learned potential OrbMol-v2 choosing the steps, 4 runs (2 to 6 atoms): 12 to 19 s each on 16 vCPUs (AMD EPYC).", "r²SCAN+rVV10 single point of a molecule in our DFT code, with a search for lower electronic states, 4 runs (2 to 6 atoms): 30 to 40 s each on 8 vCPUs (AMD EPYC).", "rev-vdW-DF2 single point of a molecule in our DFT code, with a search for lower electronic states, 4 runs (2 to 6 atoms): 16 to 41 s each on 8 vCPUs (AMD EPYC, Intel Xeon).", "RPBE single point of a molecule in our DFT code, with a search for lower electronic states, 4 runs (2 to 6 atoms): 9 to 14 s each on 8 vCPUs (AMD EPYC).", "HSE06-D3(BJ) single point of a molecule in our DFT code, with a search for lower electronic states, 3 runs (2 to 5 atoms): 19 to 28 s each on 8 vCPUs (AMD EPYC).", "ωB97M-V single point of a molecule in our DFT code, with a search for lower electronic states, 3 runs (2 to 5 atoms): 60 to 72 s each on 8 vCPUs (AMD EPYC).", "HSE06-D3(BJ) single point in our DFT code, with a search for lower electronic states, 2 runs (141 atoms): 345 to 509 s each on 16 vCPUs (AMD EPYC, Intel Xeon).", "ωB97M-V single point in our DFT code, with a search for lower electronic states, 2 runs (141 atoms): 937 to 1,202 s each on 16 vCPUs (AMD EPYC).", "HSE06-D3(BJ) single point of a molecule in our DFT code, with a search for lower electronic states (6 atoms): 10 s on one H100.", "ωB97M-V single point of a molecule in our DFT code, with a search for lower electronic states (6 atoms): 22 s on one H200."]}